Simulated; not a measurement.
{"series": "A surface atom hands back one end group and leaves with two (the surface: Si(111), with one H on each top Si atom; the site: 1; the atom's end groups: X₃; the atom's bonds to the solid: 1; the added atom: Ge; the group that moves: X)", "what_changes": "the halogen X", "about": "These values are gathered from the members' own records, and the series may have further members that aren't given here. A pair of members is compared in the methods that have both. The methods disagree on it if two put it in opposite orders, each by more than any stated margin, and it's otherwise too close to tell if one is within that margin. Signs are counted likewise. A percentage is null where the mean size is within the margin. Agreement between methods doesn't show that they're right.", "quantities": [{"quantity": "the barrier from the lowest earlier minimum on the surface to the saddle, in eV", "methods_and_checks": ["Plane-wave PAW DFT on slabs in VASP 6.6.1, with no zero-point terms. A learned potential proposed the structures, r²SCAN+rVV10 converged them, and any other method is a single point on those. Against seven measured activation energies of eliminations from silanes, halodisilanes and germanes in the gas, r²SCAN+rVV10 with zero-point terms was off by 0.18 eV on average (8%), and missed our mark on the changes between like reactions (0.28 eV off, or about 100% of their mean size). On those molecules ωB97M-V (7%) and CCSD(T) (5%) met our marks. Taking SiF₂, SiCl₂, GeCl₂ or GeBr₂ out of a whole dimer on a perfect (100) terrace needed about twice the energy that their measured desorption temperatures imply (2.1 eV or 93% more, for an assumed prefactor of 10¹⁴ per second), which missed our mark, so a real face probably loses them by another route. These checks, and any counts of repeated searches, are from calculations in our DFT code, another code. The quickest 26 of 28 steps that were searched afresh in both codes had the same sort of outcome, though in one a search found only a part of the path. Their r²SCAN+rVV10 barriers and other energies differed by a mean 0.018 eV (under 2%), and by at most 0.05 eV but for two reaction energies (0.13 and 0.28 eV), whose searches probably found different products. The other 2 weren't compared. RPBE has no dispersion term, so can put a state that dispersion binds, as it does a large adsorbed molecule, far too high. The methods' agreement is therefore also counted without it. A value “on a cluster” is a hybrid's on the slab, corrected to the named method on a cluster that is cut from it, and so isn't independent of that hybrid's."], "members": [{"member": "F", "r²SCAN+rVV10": 1.15, "CCSD(T) on a cluster": 1.35, "HSE06-D3(BJ)": 1.29, "rev-vdW-DF2": 0.92, "RPBE": 1.02, "ωB97M-V on a cluster": 1.17}, {"member": "Cl", "r²SCAN+rVV10": 1.18, "CCSD(T) on a cluster": 1.37, "HSE06-D3(BJ)": 1.27, "rev-vdW-DF2": 0.98, "RPBE": 1.03, "ωB97M-V on a cluster": 1.26}, {"member": "I", "r²SCAN+rVV10": 0.99, "HSE06-D3(BJ)": 1.06, "rev-vdW-DF2": 0.79, "RPBE": 0.82, "ωB97M-V on a cluster": 1.12}], "agreement": {"margin": 0.03, "all methods but CCSD(T) on a cluster and RPBE and ωB97M-V on a cluster": {"on_each_member's_sign": {"agree": 3, "disagree": 0}, "on_each_pair's_order": {"agree": 2, "disagree": 0, "too_close_to_tell": 1}}, "all methods": {"on_each_member's_sign": {"agree": 3, "disagree": 0}, "on_each_pair's_order": {"agree": 2, "disagree": 0, "too_close_to_tell": 1}}, "HSE06-D3(BJ) against r²SCAN+rVV10": {"on_each_member's_sign": {"agree": 3, "disagree": 0}, "on_each_pair's_order": {"agree": 2, "disagree": 0, "too_close_to_tell": 1}, "mean_difference": 0.1, "mean_absolute_difference_as_percent_of_the_mean_size": 9.0, "mean_absolute_difference_in_changes_between_members_as_percent_of_their_mean_size": 36.8}, "rev-vdW-DF2 against r²SCAN+rVV10": {"on_each_member's_sign": {"agree": 3, "disagree": 0}, "on_each_pair's_order": {"agree": 2, "disagree": 0, "too_close_to_tell": 1}, "mean_difference": -0.21, "mean_absolute_difference_as_percent_of_the_mean_size": 19.0, "mean_absolute_difference_in_changes_between_members_as_percent_of_their_mean_size": 15.8}, "RPBE against r²SCAN+rVV10": {"on_each_member's_sign": {"agree": 3, "disagree": 0}, "on_each_pair's_order": {"agree": 2, "disagree": 0, "too_close_to_tell": 1}, "mean_difference": -0.15, "mean_absolute_difference_as_percent_of_the_mean_size": 13.6, "mean_absolute_difference_in_changes_between_members_as_percent_of_their_mean_size": 21.1}, "ωB97M-V on a cluster against r²SCAN+rVV10": {"on_each_member's_sign": {"agree": 3, "disagree": 0}, "on_each_pair's_order": {"agree": 2, "disagree": 0, "too_close_to_tell": 1}, "mean_difference": 0.0767, "mean_absolute_difference_as_percent_of_the_mean_size": 6.9, "mean_absolute_difference_in_changes_between_members_as_percent_of_their_mean_size": 57.9}, "CCSD(T) on a cluster against r²SCAN+rVV10": {"on_each_member's_sign": {"agree": 2, "disagree": 0}, "on_each_pair's_order": {"agree": 0, "disagree": 0, "too_close_to_tell": 1}, "mean_difference": 0.195, "mean_absolute_difference_as_percent_of_the_mean_size": 16.7, "mean_absolute_difference_in_changes_between_members_as_percent_of_their_mean_size": 33.3}}}, {"quantity": "the largest rise on the whole way from the reactants to the products, any desorption included, in eV", "methods_and_checks": ["Plane-wave PAW DFT on slabs in VASP 6.6.1, with no zero-point terms. A learned potential proposed the structures, r²SCAN+rVV10 converged them, and any other method is a single point on those. Against seven measured activation energies of eliminations from silanes, halodisilanes and germanes in the gas, r²SCAN+rVV10 with zero-point terms was off by 0.18 eV on average (8%), and missed our mark on the changes between like reactions (0.28 eV off, or about 100% of their mean size). On those molecules ωB97M-V (7%) and CCSD(T) (5%) met our marks. Taking SiF₂, SiCl₂, GeCl₂ or GeBr₂ out of a whole dimer on a perfect (100) terrace needed about twice the energy that their measured desorption temperatures imply (2.1 eV or 93% more, for an assumed prefactor of 10¹⁴ per second), which missed our mark, so a real face probably loses them by another route. These checks, and any counts of repeated searches, are from calculations in our DFT code, another code. The quickest 26 of 28 steps that were searched afresh in both codes had the same sort of outcome, though in one a search found only a part of the path. Their r²SCAN+rVV10 barriers and other energies differed by a mean 0.018 eV (under 2%), and by at most 0.05 eV but for two reaction energies (0.13 and 0.28 eV), whose searches probably found different products. The other 2 weren't compared. RPBE has no dispersion term, so can put a state that dispersion binds, as it does a large adsorbed molecule, far too high. The methods' agreement is therefore also counted without it. A value “on a cluster” is a hybrid's on the slab, corrected to the named method on a cluster that is cut from it, and so isn't independent of that hybrid's."], "members": [{"member": "F", "r²SCAN+rVV10": 1.15, "CCSD(T) on a cluster": 1.35, "HSE06-D3(BJ)": 1.29, "rev-vdW-DF2": 0.92, "RPBE": 1.02, "ωB97M-V on a cluster": 1.17}, {"member": "Cl", "r²SCAN+rVV10": 1.18, "CCSD(T) on a cluster": 1.37, "HSE06-D3(BJ)": 1.27, "rev-vdW-DF2": 0.98, "RPBE": 1.03, "ωB97M-V on a cluster": 1.26}, {"member": "I", "r²SCAN+rVV10": 0.99, "HSE06-D3(BJ)": 1.06, "rev-vdW-DF2": 0.79, "RPBE": 0.82, "ωB97M-V on a cluster": 1.12}], "agreement": {"margin": 0.03, "all methods but CCSD(T) on a cluster and RPBE and ωB97M-V on a cluster": {"on_each_member's_sign": {"agree": 3, "disagree": 0}, "on_each_pair's_order": {"agree": 2, "disagree": 0, "too_close_to_tell": 1}}, "all methods": {"on_each_member's_sign": {"agree": 3, "disagree": 0}, "on_each_pair's_order": {"agree": 2, "disagree": 0, "too_close_to_tell": 1}}, "HSE06-D3(BJ) against r²SCAN+rVV10": {"on_each_member's_sign": {"agree": 3, "disagree": 0}, "on_each_pair's_order": {"agree": 2, "disagree": 0, "too_close_to_tell": 1}, "mean_difference": 0.1, "mean_absolute_difference_as_percent_of_the_mean_size": 9.0, "mean_absolute_difference_in_changes_between_members_as_percent_of_their_mean_size": 36.8}, "rev-vdW-DF2 against r²SCAN+rVV10": {"on_each_member's_sign": {"agree": 3, "disagree": 0}, "on_each_pair's_order": {"agree": 2, "disagree": 0, "too_close_to_tell": 1}, "mean_difference": -0.21, "mean_absolute_difference_as_percent_of_the_mean_size": 19.0, "mean_absolute_difference_in_changes_between_members_as_percent_of_their_mean_size": 15.8}, "RPBE against r²SCAN+rVV10": {"on_each_member's_sign": {"agree": 3, "disagree": 0}, "on_each_pair's_order": {"agree": 2, "disagree": 0, "too_close_to_tell": 1}, "mean_difference": -0.15, "mean_absolute_difference_as_percent_of_the_mean_size": 13.6, "mean_absolute_difference_in_changes_between_members_as_percent_of_their_mean_size": 21.1}, "ωB97M-V on a cluster against r²SCAN+rVV10": {"on_each_member's_sign": {"agree": 3, "disagree": 0}, "on_each_pair's_order": {"agree": 2, "disagree": 0, "too_close_to_tell": 1}, "mean_difference": 0.0767, "mean_absolute_difference_as_percent_of_the_mean_size": 6.9, "mean_absolute_difference_in_changes_between_members_as_percent_of_their_mean_size": 57.9}, "CCSD(T) on a cluster against r²SCAN+rVV10": {"on_each_member's_sign": {"agree": 2, "disagree": 0}, "on_each_pair's_order": {"agree": 0, "disagree": 0, "too_close_to_tell": 1}, "mean_difference": 0.195, "mean_absolute_difference_as_percent_of_the_mean_size": 16.7, "mean_absolute_difference_in_changes_between_members_as_percent_of_their_mean_size": 33.3}}}, {"quantity": "the reaction energy, in eV", "methods_and_checks": ["Plane-wave PAW DFT on slabs in VASP 6.6.1, with no zero-point terms. A learned potential proposed the structures, r²SCAN+rVV10 converged them, and any other method is a single point on those. Against seven measured activation energies of eliminations from silanes, halodisilanes and germanes in the gas, r²SCAN+rVV10 with zero-point terms was off by 0.18 eV on average (8%), and missed our mark on the changes between like reactions (0.28 eV off, or about 100% of their mean size). On those molecules ωB97M-V (7%) and CCSD(T) (5%) met our marks. Taking SiF₂, SiCl₂, GeCl₂ or GeBr₂ out of a whole dimer on a perfect (100) terrace needed about twice the energy that their measured desorption temperatures imply (2.1 eV or 93% more, for an assumed prefactor of 10¹⁴ per second), which missed our mark, so a real face probably loses them by another route. These checks, and any counts of repeated searches, are from calculations in our DFT code, another code. The quickest 26 of 28 steps that were searched afresh in both codes had the same sort of outcome, though in one a search found only a part of the path. Their r²SCAN+rVV10 barriers and other energies differed by a mean 0.018 eV (under 2%), and by at most 0.05 eV but for two reaction energies (0.13 and 0.28 eV), whose searches probably found different products. The other 2 weren't compared. RPBE has no dispersion term, so can put a state that dispersion binds, as it does a large adsorbed molecule, far too high. The methods' agreement is therefore also counted without it. A value “on a cluster” is a hybrid's on the slab, corrected to the named method on a cluster that is cut from it, and so isn't independent of that hybrid's."], "members": [{"member": "F", "r²SCAN+rVV10": 0.45, "CCSD(T) on a cluster": 0.4, "HSE06-D3(BJ)": 0.55, "rev-vdW-DF2": 0.16, "RPBE": -0.25, "ωB97M-V on a cluster": 0.26}, {"member": "Cl", "r²SCAN+rVV10": 0.79, "CCSD(T) on a cluster": 0.83, "HSE06-D3(BJ)": 0.95, "rev-vdW-DF2": 0.55, "RPBE": -0.14, "ωB97M-V on a cluster": 0.7}, {"member": "I", "r²SCAN+rVV10": 0.75, "HSE06-D3(BJ)": 1.06, "rev-vdW-DF2": 0.6, "RPBE": -0.26, "ωB97M-V on a cluster": 0.83}], "agreement": {"margin": 0.03, "all methods but CCSD(T) on a cluster and RPBE and ωB97M-V on a cluster": {"on_each_member's_sign": {"agree": 3, "disagree": 0}, "on_each_pair's_order": {"agree": 2, "disagree": 1}}, "all methods": {"on_each_member's_sign": {"agree": 0, "disagree": 3}, "on_each_pair's_order": {"agree": 1, "disagree": 1, "too_close_to_tell": 1}}, "HSE06-D3(BJ) against r²SCAN+rVV10": {"on_each_member's_sign": {"agree": 3, "disagree": 0}, "on_each_pair's_order": {"agree": 2, "disagree": 1}, "mean_difference": 0.19, "mean_absolute_difference_as_percent_of_the_mean_size": 28.6, "mean_absolute_difference_in_changes_between_members_as_percent_of_their_mean_size": 61.8}, "rev-vdW-DF2 against r²SCAN+rVV10": {"on_each_member's_sign": {"agree": 3, "disagree": 0}, "on_each_pair's_order": {"agree": 2, "disagree": 1}, "mean_difference": -0.227, "mean_absolute_difference_as_percent_of_the_mean_size": 34.2, "mean_absolute_difference_in_changes_between_members_as_percent_of_their_mean_size": 41.2}, "RPBE against r²SCAN+rVV10": {"on_each_member's_sign": {"agree": 0, "disagree": 3}, "on_each_pair's_order": {"agree": 2, "disagree": 0, "too_close_to_tell": 1}, "mean_difference": -0.88, "mean_absolute_difference_as_percent_of_the_mean_size": 132.7, "mean_absolute_difference_in_changes_between_members_as_percent_of_their_mean_size": 91.2}, "ωB97M-V on a cluster against r²SCAN+rVV10": {"on_each_member's_sign": {"agree": 3, "disagree": 0}, "on_each_pair's_order": {"agree": 2, "disagree": 1}, "mean_difference": -0.0667, "mean_absolute_difference_as_percent_of_the_mean_size": 18.1, "mean_absolute_difference_in_changes_between_members_as_percent_of_their_mean_size": 79.4}, "CCSD(T) on a cluster against r²SCAN+rVV10": {"on_each_member's_sign": {"agree": 2, "disagree": 0}, "on_each_pair's_order": {"agree": 1, "disagree": 0}, "mean_difference": -0.005, "mean_absolute_difference_as_percent_of_the_mean_size": 7.3, "mean_absolute_difference_in_changes_between_members_as_percent_of_their_mean_size": 26.5}}}]}